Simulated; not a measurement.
{"formula": "Ba2AgInO4", "space_group": "P4/mmm", "property": "band gap", "method": {"name": "HSE06, without phonons or spin–orbit coupling, but for the values that name the coupling", "program": "dft", "known_error": "In our tests on 80 compounds of Cu or Ag, HSE06 missed the measured gap by 0.35 eV on average, and was usually too narrow."}, "structure": {"cell": {"a": 4.161, "c": 8.592}, "sites": [["Ag", "1a", 0, 0, 0], ["Ba", "2h", 0.5, 0.5, 0.2795], ["In", "1b", 0, 0, 0.5], ["O", "2e", 0, 0.5, 0.5], ["O", "2g", 0, 0, 0.2347]], "relaxed_in": "r²SCAN", "starting_structure": "a calculated one, made by putting other elements into a structure from the Materials Project or the Crystallography Open Database and relaxing it with the learned potential PET-OMat"}, "values": {"band_gap_eV": 2.48, "gap_type": "indirect", "valence_top_at": "M", "conduction_bottom_at": "Γ", "least_direct_gap_eV": 3.2, "least_direct_gap_at": "Γ", "band_gap_with_spin_orbit_eV": 2.48}, "ground_state": {"method": "r²SCAN", "program": "dft", "energy_above_hull_meV_per_atom": 14, "band_gap_eV": 1.69, "magnetic_order": "none"}, "notes_on_the_results": {"notes": ["Spin–orbit coupling doesn't change the gap in r²SCAN on this structure, and so is taken not to change HSE06's."]}, "run_times": {"this_property": ["HSE06 single point with band energies (8 atoms, 64 k-points, bands at 1 k-point): 8 s on 16 vCPUs (AMD EPYC).", "r²SCAN+SOC single point with band energies (8 atoms, 64 k-points, with a search for the band edges over many further k-points): 7 s on 16 vCPUs (AMD EPYC).", "Together these used 4.0 vCPU-minutes.", "Of these, the runs added for a study of the band edges with spin–orbit coupling (methods run: r²SCAN+SOC) used 1.9 vCPU-minutes.", "A calculation may also rest on runs that weren't added for it."]}}